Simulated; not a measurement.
{"formula": "BaMgH4", "space_group": "Cmcm", "property": "electronic permittivity and Born charges", "method": {"name": "HSE06 perturbation theory, with the ions held, on the structure from r²SCAN", "program": "dft", "known_error": "In our tests of HSE06 on 19 crystals without moments, the electronic permittivity was typically 2% from the measured one, and at worst 35% too low."}, "notes": ["The indices and the reflectance, at normal incidence, hold well below the gap and above the vibrations, and the polarisability is by Clausius and Mossotti's relation. A single permittivity is a mean over directions, and the single index and the reflectance follow from the mean electronic permittivity. The principal indices are listed lowest first, and the birefringence is their spread.", "Tensors have x along a and y in the plane of a and b, and a Born tensor is that of the atom at its site's listed position, with a row for each direction of the field. An element's sites are numbered in the structure's order.", "The structure's stability wasn't tested in HSE06.", "The remaining notes are on the crystal's structure and ground state.", "The gap in r²SCAN is typically 20 to 30% too narrow, by our tests."], "values": {"electronic_permittivity": 4.11, "refractive_index": 2.03, "principal_refractive_indices": [1.999, 2.027, 2.052], "birefringence": 0.053, "reflectance_below_the_gap": 0.115, "electronic_polarisability_Å3_per_formula_unit": 9.84, "electronic_permittivity_tensor": [[4.21, 0, 0], [0, 4.0, 0], [0, 0, 4.11]], "born_charges_e": [{"site": "Ba", "mean": 2.41, "tensor": [[2.4, 0, 0], [0, 2.35, 0], [0, 0, 2.47]]}, {"site": "Mg", "mean": 1.74, "tensor": [[1.89, 0, 0], [0, 1.59, 0], [0, 0, 1.75]]}, {"site": "H1", "mean": -1.06, "tensor": [[-0.97, 0, 0], [0, -1.06, -0.11], [0, -0.08, -1.13]]}, {"site": "H2", "mean": -1.05, "tensor": [[-1.28, 0, 0], [0, -0.83, 0], [0, 0, -1.05]]}, {"site": "H3", "mean": -1.02, "tensor": [[-1.02, 0, 0], [0, -1.03, -0.04], [0, -0.12, -1.02]]}]}, "structure": {"cell": {"a": 4.17, "b": 13.681, "c": 5.68}, "sites": [["Ba", "4c", 0, 0.3629, 0.25], ["Mg", "4c", 0, 0.0961, 0.25], ["H", "4a", 0, 0, 0], ["H", "4c", 0, 0.5836, 0.25], ["H", "8f", 0, 0.1891, 0.0083]], "relaxed_in": "r²SCAN", "starting_structure": "a calculated one from the Materials Project"}, "ground_state": {"method": "r²SCAN", "program": "dft", "energy_above_hull_meV_per_atom": 5, "magnetic_order": "none"}, "run_times": {"this_property": ["HSE06 single point (12 atoms, 24 k-points): 7 s on 16 vCPUs (AMD EPYC).", "HSE06 DFPT permittivity and Born charges with their ground state (12 atoms, 24 k-points, further k-points of its own for the field's response): 26 s on 16 vCPUs (AMD EPYC).", "Together these used 8.8 vCPU-minutes."]}}